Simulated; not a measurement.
{"formula": "Li8TaNb7O24", "space_group": "R3", "property": "point defect", "of": {"defect": "N on O's site", "site": ["O", "9b", 0.1497, 0.6719, 0.7173]}, "method": {"name": "DD-RSH-CAM supercell at one k-point, with the atoms relaxed from where r²SCAN left them after a search in PBEsol, and corrected for its size, with r²SCAN's changes of energy in a larger supercell of 160 atoms", "program": "VASP 6.6.1, with our DFT code for the band gap and the permittivities, and pydefect 0.10.1 for the correction", "known_error": "Four deep acceptors' levels were 0.4 to 1.2 eV deeper than measured; those tests had no larger supercell and no relaxation in the hybrid."}, "notes": ["But for a few atoms, the crystal's cell is nearly 4 copies of a smaller one. The smaller cell's bands and phonon branches are folded into this one's zone, so a gap may be direct, or a state or mode lie at Γ, only by that folding.", "The remaining notes are on the crystal's structure and ground state.", "In a wide-gap oxide of Ti, V, Nb, Ta, Mo or W, the gap in r²SCAN is typically 0 to 15% below the measured edge of absorption, by our tests."], "caution": "Some of these results are doubtful; see the notes after them.", "values": {"host_band_gap_eV": 6.21, "stable_charges": null, "transition_levels": [{"charges": "+3/+2", "above_valence_band_eV": 2.87, "below_conduction_band_eV": 3.34}, {"charges": "+2/-1", "above_valence_band_eV": null, "below_conduction_band_eV": null}]}, "structure": {"cell": {"a": 10.274, "c": 13.874}, "sites": [["Li", "3a", 0, 0, 0], ["Li", "3a", 0, 0, 0.4978], ["Li", "9b", 0.0001, 0.4999, 0.4984], ["Li", "9b", 0.1666, 0.8326, 0.3323], ["Ta", "3a", 0, 0, 0.7836], ["Nb", "3a", 0, 0, 0.2802], ["Nb", "9b", 0.0021, 0.5017, 0.281], ["Nb", "9b", 0.1666, 0.8334, 0.1135], ["O", "9b", 0.0222, 0.1717, 0.2171], ["O", "9b", 0.022, 0.3508, 0.7168], ["O", "9b", 0.0225, 0.6721, 0.2174], ["O", "9b", 0.0237, 0.8515, 0.7173], ["O", "9b", 0.1494, 0.4777, 0.217], ["O", "9b", 0.1497, 0.6719, 0.7173], ["O", "9b", 0.1616, 0.0185, 0.8834], ["O", "9b", 0.1615, 0.1445, 0.3839]], "relaxed_in": "r²SCAN", "starting_structure": "an ordered model of a disordered alloy, made by putting other elements into a structure from the Materials Project or the Crystallography Open Database and relaxing it with the learned potential PET-OMat"}, "ground_state": {"method": "r²SCAN", "program": "our DFT code", "energy_above_hull_meV_per_atom": 0, "magnetic_order": "none"}, "notes_on_the_results": {"notes": ["Charges from +3 to −1 were calculated, in a supercell of 80 atoms whose images lie 10.3 Å apart. There, at one mean-value k-point, away from Γ, VASP relaxed 139 defect structures with PBEsol, and then, with r²SCAN, the best at each charge that the defect held. A relaxation stops, often at its first step in the second functional, once it is predicted to gain under 4 meV more in the first or 8 meV in the second, and that gain is counted. One that runs out of steps may have up to 50 meV left. The size correction (after Kumagai and Oba) uses a static permittivity of 25 to 40 by axis. Each of three sites of O had its own search through the charges. The numbers here are for the site O6, on which the defect costs least in r²SCAN, to within 0.05 eV, at a charge of +2. Of the eight sites that O has, only three were calculated.", "VASP then relaxed the perfect cell and five of the defect's structures in DD-RSH-CAM, on the same lattice. The perfect cell's atoms moved by up to 0.04 Å, which gained 0.43 eV, and the defect's structures were given the same moves beforehand. The valence-band top is the perfect cell's highest level, moved by r²SCAN's step from its k-point to the true top. The gap of 6.21 eV is DD-RSH-CAM's by our DFT code on r²SCAN's structure, plus the 0.12 eV by which relaxing widened it at the cell's k-point. These values leave out spin–orbit coupling, which narrows the ground state's gap by 0.05 eV. DD-RSH-CAM's share of exact exchange falls from 100% at short range to 20% at long range, which is the inverse of the crystal's electronic permittivity, and is half way between at 0.3 Å. Where a band edge is made of d levels whose shell isn't full, DD-RSH-CAM's gap can be far too wide: by 1 to 3 eV in the monoxides from MnO to NiO (Liu et al., 2020, J. Phys.: Condens. Matter 32, 015502). In our tests it is 0.7 eV too wide in TiO₂, whose shell is empty, and in LiCoO₂, whose cobalt has no moment, it is 6.5 eV where HSE06 gives 4.2.", "The study in r²SCAN has these doubts. The closed shell at a charge of +1 came out unstable beside a stable open one, from whose structure it wasn't started. So a lower form or spin of it may have been missed, and its energy and levels aren't settled. The hybrid started only from its structures, so a level beside a charge of +1 isn't settled here either.", "With r²SCAN, VASP also relaxed the states that are stable or nearly so in a larger supercell, of 160 atoms whose images lie 12.7 Å apart, and corrected them likewise. That changed their energies by +0.22 eV at +3, +0.13 eV at +2, +0.07 eV at +1, +0.01 eV at 0 and 0.00 eV at −1. DD-RSH-CAM wasn't run in that cell, and its energies at those charges are given the same changes.", "As the Fermi level rises through the gap, the defect's charge seems to go from +3 to +2, then −1. (+3/+2) lies 2.87 eV above the valence-band top and 3.34 eV below the conduction-band bottom. (+2/−1) isn't settled, and came out 3.01 eV above the valence-band top and 3.19 eV below the conduction-band bottom. It takes more than one electron at once (negative U), and there the charge +1 lies 0.52 eV higher and 0 lies 0.23 eV higher.", "Counting from the valence-band top, the study from r²SCAN's energies, in HSE06's gap of 5.0 eV, has (+3/+2) at 1.89 eV; (+2/−1) at 2.18 eV. That puts (+3/+2) 3.14 eV and (+2/−1) 2.86 eV below HSE06's conduction-band bottom. Not all of that study's levels are settled.", "At a charge of −1, it has 2 Nb at 1.83 to 2.01 Å and 2 Li at 2.08 to 2.23 Å, where O had 2 Nb at 1.86 to 2.13 Å and 2 Li at 2.06 to 2.26 Å. At a charge of +2, with one unpaired electron and 83% of the atoms' spin on one N and one O, it has 1 O at 1.34 Å and 1 Li at 2.16 Å, where O had 2 Nb at 1.86 to 2.13 Å and 2 Li at 2.06 to 2.26 Å (of which 1 Li is now 2.27 Å away and 2 Nb are now 2.21 to 2.51 Å away), and lies 0.6 Å off the site, and one O atom has moved 1.1 Å towards the defect's site. At a charge of +3, it has 2 O at 1.43 Å and 1 Li at 2.13 Å, where O had 2 Nb at 1.86 to 2.13 Å and 2 Li at 2.06 to 2.26 Å (of which 1 Li is now 2.52 Å away and 2 Nb are now 2.18 to 3.64 Å away), and lies 1.5 Å off the site, and one O atom has moved 0.7 Å towards the defect's site.", "The defect's own relaxation in DD-RSH-CAM gained 0.07 eV at +3, 0.07 eV at +2, 0.06 eV at +1, 0.02 eV at 0 and 0.01 eV at −1.", "The following capture's numbers are only for information, and aren't settled, since one of its two states isn't counted as stable. At a charge of 0 the defect can capture an electron from the conduction-band bottom, which frees 3.43 eV. The atoms then move, by 2.2 amu^½ Å in mass-weighted distance, and give 1.40 eV to phonons, so the emission peaks at 2.02 eV. Of that relaxation, 0.39 eV is the correction for the cell's size, mostly for the ions' polarisation beyond it. The motion and its forces are only those within the cell. By the forces that set off that motion, the phonons' mean energy is 67 meV, and so the Huang–Rhys factor is 21. That makes the band 0.72 eV wide at half its height in the cold, and 0.78 eV at 300 K. The two states' parabolas cross 0.73 eV up, which is the classical barrier to capture without light. Any error in DD-RSH-CAM's gap passes into these energies. This capture is at the level (0/−1), 2.78 eV above the valence-band top and 3.43 eV below the conduction-band bottom. That isn't among the levels above, since the state at a charge of 0 misses being stable by 0.23 eV where it comes nearest. In that state, with one unpaired electron and 72% of the atoms' spin on one N, it has 2 Nb at 1.99 to 2.14 Å and 2 Li at 2.09 to 2.33 Å, where O had 2 Nb at 1.86 to 2.13 Å and 2 Li at 2.06 to 2.26 Å.", "The levels on the other sites are only for information, and are from r²SCAN's energies in the first supercell, counted from HSE06's valence-band top. On O3 it costs 0.01 eV more in mid-gap, and has (+3/+2) at 1.96 eV; (+2/−1) at 2.22 eV. On O7 it costs 0.07 eV more in mid-gap, and has (+3/+2) at 1.90 eV; (+2/−1) at 2.22 eV.", "No charge more positive than +3 was calculated, though it may reach one, so a level may be missing. Only the nearest neighbours are listed, so longer bonds may be left out. An element's sites are numbered in the order in which the structure lists them."]}, "run_times": {"this_property": ["Our DFT code, r²SCAN DFPT permittivity and Born charges with their ground state (40 atoms, 3×3×3 k-mesh, further k-points of its own for the field's response): 30 s on 16 vCPUs (AMD EPYC).", "Our DFT code, RPA@r²SCAN dielectric matrix at one q-point with its ground state (40 atoms, 1 k-point, 1,764 empty bands, 150 eV screening cutoff): 48 s on 16 vCPUs (AMD EPYC).", "Our DFT code, DD-RSH-CAM single point (40 atoms, 3×3×3 k-mesh): 2.4 min on 16 vCPUs (AMD EPYC).", "Our DFT code, DD-RSH-CAM's screened stand-in single point with band energies (40 atoms, 3×3×3 k-mesh, bands at 6 k-points): 6.2 min on 16 vCPUs (AMD EPYC).", "Our DFT code, HSE06 single point with band energies (40 atoms, 3×3×3 k-mesh, bands at 6 k-points): 4.4 min on 16 vCPUs (AMD EPYC).", "Our DFT code, r²SCAN single point with band energies (40 atoms, 54 k-points, bands at 4 k-points): 17 s on 16 vCPUs (AMD EPYC).", "Our DFT code, r²SCAN DFPT Γ-point phonons, permittivity and Born charges with their ground state (40 atoms, 3×3×3 k-mesh, further k-points of its own for the field's response): 2.0 min on 16 vCPUs (AMD EPYC).", "pydefect, finite-size charge corrections, 149 runs: 2 to 4 s each on 4 vCPUs, summing to 5.9 min.", "Its runs, timed or not, include those on the perfect crystal, and the semilocal search for the defect's structures."]}}